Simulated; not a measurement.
{"formula": "Ir3CuGa4", "space_group": "I4/mmm", "property": "plasma frequency and Fermi velocity", "method": {"name": "r²SCAN", "program": "The DFT code and BoltzTraP2 26.3.1", "known_error": "In our tests on 28 metals, its plasma frequencies missed the measured ones by 13% in the median and were mostly too high, most of all in the magnets Fe and FeSn, at 1.7 and 2.6 times the measured."}, "notes": ["BoltzTraP2 interpolated the bands from 525 irreducible k-points. The sums over the Fermi surface are at 300 K, without spin–orbit coupling. The plasma frequency is Drude's, unscreened. All electrons are taken to have one mean free path λ, which isn't calculated. Correlations that make electrons heavier are left out."], "values": {"plasma_frequency_eV": 3.99, "rms_fermi_velocity_1e5_m_per_s": 6.45, "resistivity_times_mean_free_path_1e-16_ohm_m2": 21.8, "lowest_plasma_frequency_eV": 3.14, "highest_plasma_frequency_eV": 4.35, "resistivity_times_mean_free_path_along_best_axis_1e-16_ohm_m2": 18.4, "resistivity_times_mean_free_path_along_worst_axis_1e-16_ohm_m2": 34.6}, "structure": {"cell": {"a": 4.064, "c": 13.402}, "sites": [["Ir", "2a", 0, 0, 0], ["Ir", "4e", 0, 0, 0.2408], ["Cu", "2b", 0, 0, 0.5], ["Ga", "8g", 0, 0.5, 0.126]], "relaxed_in": "r²SCAN", "starting_structure": "a calculated one from the Alexandria database"}, "ground_state": {"method": "r²SCAN", "program": "dft", "energy_above_hull_meV_per_atom": 91, "magnetic_order": "none"}, "notes_on_the_results": {"notes": ["The plasma frequency is 4.35 eV in the ab plane and 3.14 along c, with a root mean square of 3.99. On their own k-mesh, these sums have 0.20 states per eV and atom at the Fermi level.", "The resistivity times λ is 18.4 × 10⁻¹⁶ Ω m² in the ab plane and 34.6 along c, with a harmonic mean of 21.8."]}, "run_times": {"this_property": ["r²SCAN single point with band energies, 2 runs (8 atoms, 400 k-points): 17 s (bands at 87 k-points) and 22 s (bands at 180 k-points) on 4 vCPUs (AMD EPYC).", "r²SCAN single point with band energies, 3 runs (8 atoms, 400 k-points): from 12 s to 14 s (both of those: bands at 320 k-points) on 16 vCPUs (AMD EPYC), summing to 38 s.", "BoltzTraP2, band interpolation and Boltzmann transport, 3 runs (8 atoms, 4 bands): from 8 s (87 irreducible k-points) to 11 s (525 irreducible k-points) on 4 vCPUs (AMD EPYC), summing to 28 s.", "Together these used 15 vCPU-minutes."]}}